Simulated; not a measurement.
{"series": "Core levels after adsorption of SiH3(NEt2) on the close-packed faces of bare metals", "what_changes": "the metal", "about": "These values are gathered from the members' own records, and the series may have further members that aren't given here. A pair of members is compared in the methods that have both. The methods disagree on it if two put it in opposite orders, each by more than any stated margin, and it's otherwise too close to tell if one is within that margin. Signs are counted likewise. A percentage is null where the mean size is within the margin. Agreement between methods doesn't show that they're right.", "quantities": [{"quantity": "Si 2p3/2 binding energy from the Fermi level, in eV", "methods_and_checks": ["Plane-wave PAW DFT in VASP 6.6.1, as the difference of total energies with and without a core hole, corrected on a surface for the hole's periodic images. Each functional takes the same structure, which r²SCAN+rVV10 in our DFT code relaxed, mostly from a learned potential's proposal. Each element's binding energies are tied to one measured line, so the functionals' agreement on their size shows little, and it's their changes between members that test them. The runs have a frozen core, and on our test molecules r²SCAN's 2p shifts of Al, Si, P and S were on average 6 to 7% larger than all-electron PySCF's, by up to 0.6 eV, and some metals' were off by as large a share or more. A small shift whose initial- and final-state parts nearly cancel can be off by a larger one. A member with unlike atoms of an element gives the sort that its note names. Unless the quantity names an element, that atom can be of another element from one member to the next, as the one that binds comes first. Outside metals each face has its own zero, its vacuum level, so a change of binding energy between faces includes that of their potentials, and spectra wouldn't show it as it stands. Members can differ in their site and coverage, and their own records have the known errors."], "members": [{"member": "bare Cu(111)", "note": "2p3/2 of Si in SiH3(NEt2), bonded to 3 H and N, and to 2 Cu of the surface; its sort is unchecked against measurements", "r²SCAN": 100.58, "RPBE": 100.59, "PBEsol": 100.57}, {"member": "bare Mo(110)", "note": "2p3/2 of Si in SiH3(NEt2), bonded to 3 H and N, and to 2 Mo of the surface; its sort is unchecked against measurements", "r²SCAN": 100.31, "RPBE": 100.33, "PBEsol": 100.32}], "agreement": {"margin": 0.1, "all methods": {"on_each_member's_sign": {"agree": 2, "disagree": 0}, "on_each_pair's_order": {"agree": 1, "disagree": 0}}, "RPBE against r²SCAN": {"on_each_member's_sign": {"agree": 2, "disagree": 0}, "on_each_pair's_order": {"agree": 1, "disagree": 0}, "mean_difference": 0.015, "mean_absolute_difference_as_percent_of_the_mean_size": 0.0, "mean_absolute_difference_in_changes_between_members_as_percent_of_their_mean_size": 3.7}, "PBEsol against r²SCAN": {"on_each_member's_sign": {"agree": 2, "disagree": 0}, "on_each_pair's_order": {"agree": 1, "disagree": 0}, "mean_difference": 0.0, "mean_absolute_difference_as_percent_of_the_mean_size": 0.0, "mean_absolute_difference_in_changes_between_members_as_percent_of_their_mean_size": 7.4}}}, {"quantity": "shift from free SiH3(NEt2)'s Si bonded to 3 H and N, in eV", "methods_and_checks": ["Plane-wave PAW DFT in VASP 6.6.1, as the difference of total energies with and without a core hole, corrected on a surface for the hole's periodic images. Each functional takes the same structure, which r²SCAN+rVV10 in our DFT code relaxed, mostly from a learned potential's proposal. Each element's binding energies are tied to one measured line, so the functionals' agreement on their size shows little, and it's their changes between members that test them. The runs have a frozen core, and on our test molecules r²SCAN's 2p shifts of Al, Si, P and S were on average 6 to 7% larger than all-electron PySCF's, by up to 0.6 eV, and some metals' were off by as large a share or more. A small shift whose initial- and final-state parts nearly cancel can be off by a larger one. A member with unlike atoms of an element gives the sort that its note names. Unless the quantity names an element, that atom can be of another element from one member to the next, as the one that binds comes first. Outside metals each face has its own zero, its vacuum level, so a change of binding energy between faces includes that of their potentials, and spectra wouldn't show it as it stands. Members can differ in their site and coverage, and their own records have the known errors."], "members": [{"member": "bare Cu(111)", "note": "2p3/2 of Si in SiH3(NEt2), bonded to 3 H and N, and to 2 Cu of the surface; counted from free SiH3(NEt2)'s Si bonded to 3 H and N; its sort is unchecked against measurements", "r²SCAN": -1.11, "RPBE": -1.29, "PBEsol": -1.02}, {"member": "bare Mo(110)", "note": "2p3/2 of Si in SiH3(NEt2), bonded to 3 H and N, and to 2 Mo of the surface; counted from free SiH3(NEt2)'s Si bonded to 3 H and N; its sort is unchecked against measurements", "r²SCAN": -1.6, "RPBE": -1.71, "PBEsol": -1.45}], "agreement": {"margin": 0.1, "all methods": {"on_each_member's_sign": {"agree": 2, "disagree": 0}, "on_each_pair's_order": {"agree": 1, "disagree": 0}}, "RPBE against r²SCAN": {"on_each_member's_sign": {"agree": 2, "disagree": 0}, "on_each_pair's_order": {"agree": 1, "disagree": 0}, "mean_difference": -0.145, "mean_absolute_difference_as_percent_of_the_mean_size": 10.7, "mean_absolute_difference_in_changes_between_members_as_percent_of_their_mean_size": 14.3}, "PBEsol against r²SCAN": {"on_each_member's_sign": {"agree": 2, "disagree": 0}, "on_each_pair's_order": {"agree": 1, "disagree": 0}, "mean_difference": 0.12, "mean_absolute_difference_as_percent_of_the_mean_size": 8.9, "mean_absolute_difference_in_changes_between_members_as_percent_of_their_mean_size": 12.2}}}, {"quantity": "N 1s binding energy from the Fermi level, in eV", "methods_and_checks": ["Plane-wave PAW DFT in VASP 6.6.1, as the difference of total energies with and without a core hole, corrected on a surface for the hole's periodic images. Each functional takes the same structure, which r²SCAN+rVV10 in our DFT code relaxed, mostly from a learned potential's proposal. Each element's binding energies are tied to one measured line, so the functionals' agreement on their size shows little, and it's their changes between members that test them. The runs have a frozen core, and on our test molecules r²SCAN's 2p shifts of Al, Si, P and S were on average 6 to 7% larger than all-electron PySCF's, by up to 0.6 eV, and some metals' were off by as large a share or more. A small shift whose initial- and final-state parts nearly cancel can be off by a larger one. A member with unlike atoms of an element gives the sort that its note names. Unless the quantity names an element, that atom can be of another element from one member to the next, as the one that binds comes first. Outside metals each face has its own zero, its vacuum level, so a change of binding energy between faces includes that of their potentials, and spectra wouldn't show it as it stands. Members can differ in their site and coverage, and their own records have the known errors."], "members": [{"member": "bare Cu(111)", "note": "1s of N in SiH3(NEt2), bonded to 2 C and Si, and to Cu of the surface; its sort is unchecked against measurements", "r²SCAN": 398.72, "RPBE": 398.76, "PBEsol": 398.85}, {"member": "bare Mo(110)", "note": "1s of N in SiH3(NEt2), bonded to 2 C and Si, and to Mo of the surface; its sort is unchecked against measurements", "r²SCAN": 398.67, "RPBE": 398.71, "PBEsol": 398.83}], "agreement": {"margin": 0.1, "all methods": {"on_each_member's_sign": {"agree": 2, "disagree": 0}, "on_each_pair's_order": {"agree": 0, "disagree": 0, "too_close_to_tell": 1}}, "RPBE against r²SCAN": {"on_each_member's_sign": {"agree": 2, "disagree": 0}, "on_each_pair's_order": {"agree": 0, "disagree": 0, "too_close_to_tell": 1}, "mean_difference": 0.04, "mean_absolute_difference_as_percent_of_the_mean_size": 0.0, "mean_absolute_difference_in_changes_between_members_as_percent_of_their_mean_size": null}, "PBEsol against r²SCAN": {"on_each_member's_sign": {"agree": 2, "disagree": 0}, "on_each_pair's_order": {"agree": 0, "disagree": 0, "too_close_to_tell": 1}, "mean_difference": 0.145, "mean_absolute_difference_as_percent_of_the_mean_size": 0.0, "mean_absolute_difference_in_changes_between_members_as_percent_of_their_mean_size": null}}}, {"quantity": "shift from free SiH3(NEt2)'s N bonded to 2 C and Si, in eV", "methods_and_checks": ["Plane-wave PAW DFT in VASP 6.6.1, as the difference of total energies with and without a core hole, corrected on a surface for the hole's periodic images. Each functional takes the same structure, which r²SCAN+rVV10 in our DFT code relaxed, mostly from a learned potential's proposal. Each element's binding energies are tied to one measured line, so the functionals' agreement on their size shows little, and it's their changes between members that test them. The runs have a frozen core, and on our test molecules r²SCAN's 2p shifts of Al, Si, P and S were on average 6 to 7% larger than all-electron PySCF's, by up to 0.6 eV, and some metals' were off by as large a share or more. A small shift whose initial- and final-state parts nearly cancel can be off by a larger one. A member with unlike atoms of an element gives the sort that its note names. Unless the quantity names an element, that atom can be of another element from one member to the next, as the one that binds comes first. Outside metals each face has its own zero, its vacuum level, so a change of binding energy between faces includes that of their potentials, and spectra wouldn't show it as it stands. Members can differ in their site and coverage, and their own records have the known errors."], "members": [{"member": "bare Cu(111)", "note": "1s of N in SiH3(NEt2), bonded to 2 C and Si, and to Cu of the surface; counted from free SiH3(NEt2)'s N bonded to 2 C and Si; its sort is unchecked against measurements", "r²SCAN": -0.39, "RPBE": -0.55, "PBEsol": -0.35}, {"member": "bare Mo(110)", "note": "1s of N in SiH3(NEt2), bonded to 2 C and Si, and to Mo of the surface; counted from free SiH3(NEt2)'s N bonded to 2 C and Si; its sort is unchecked against measurements", "r²SCAN": -0.65, "RPBE": -0.77, "PBEsol": -0.56}], "agreement": {"margin": 0.1, "all methods": {"on_each_member's_sign": {"agree": 2, "disagree": 0}, "on_each_pair's_order": {"agree": 1, "disagree": 0}}, "RPBE against r²SCAN": {"on_each_member's_sign": {"agree": 2, "disagree": 0}, "on_each_pair's_order": {"agree": 1, "disagree": 0}, "mean_difference": -0.14, "mean_absolute_difference_as_percent_of_the_mean_size": 26.9, "mean_absolute_difference_in_changes_between_members_as_percent_of_their_mean_size": 15.4}, "PBEsol against r²SCAN": {"on_each_member's_sign": {"agree": 2, "disagree": 0}, "on_each_pair's_order": {"agree": 1, "disagree": 0}, "mean_difference": 0.065, "mean_absolute_difference_as_percent_of_the_mean_size": 12.5, "mean_absolute_difference_in_changes_between_members_as_percent_of_their_mean_size": 19.2}}}, {"quantity": "C 1s binding energy from the Fermi level, in eV", "methods_and_checks": ["Plane-wave PAW DFT in VASP 6.6.1, as the difference of total energies with and without a core hole, corrected on a surface for the hole's periodic images. Each functional takes the same structure, which r²SCAN+rVV10 in our DFT code relaxed, mostly from a learned potential's proposal. Each element's binding energies are tied to one measured line, so the functionals' agreement on their size shows little, and it's their changes between members that test them. The runs have a frozen core, and on our test molecules r²SCAN's 2p shifts of Al, Si, P and S were on average 6 to 7% larger than all-electron PySCF's, by up to 0.6 eV, and some metals' were off by as large a share or more. A small shift whose initial- and final-state parts nearly cancel can be off by a larger one. A member with unlike atoms of an element gives the sort that its note names. Unless the quantity names an element, that atom can be of another element from one member to the next, as the one that binds comes first. Outside metals each face has its own zero, its vacuum level, so a change of binding energy between faces includes that of their potentials, and spectra wouldn't show it as it stands. Members can differ in their site and coverage, and their own records have the known errors."], "members": [{"member": "bare Cu(111)", "note": "1s of C in SiH3(NEt2), bonded to 2 H, N and C; its sort is unchecked against measurements", "r²SCAN": 285.69, "RPBE": 285.68, "PBEsol": 285.63}, {"member": "bare Mo(110)", "note": "1s of C in SiH3(NEt2), bonded to 2 H, N and C; its sort is unchecked against measurements", "r²SCAN": 285.55, "RPBE": 285.5, "PBEsol": 285.48}], "agreement": {"margin": 0.1, "all methods": {"on_each_member's_sign": {"agree": 2, "disagree": 0}, "on_each_pair's_order": {"agree": 1, "disagree": 0}}, "RPBE against r²SCAN": {"on_each_member's_sign": {"agree": 2, "disagree": 0}, "on_each_pair's_order": {"agree": 1, "disagree": 0}, "mean_difference": -0.03, "mean_absolute_difference_as_percent_of_the_mean_size": 0.0, "mean_absolute_difference_in_changes_between_members_as_percent_of_their_mean_size": 28.6}, "PBEsol against r²SCAN": {"on_each_member's_sign": {"agree": 2, "disagree": 0}, "on_each_pair's_order": {"agree": 1, "disagree": 0}, "mean_difference": -0.065, "mean_absolute_difference_as_percent_of_the_mean_size": 0.0, "mean_absolute_difference_in_changes_between_members_as_percent_of_their_mean_size": 7.1}}}, {"quantity": "shift from free SiH3(NEt2)'s C bonded to 2 H, N and C, in eV", "methods_and_checks": ["Plane-wave PAW DFT in VASP 6.6.1, as the difference of total energies with and without a core hole, corrected on a surface for the hole's periodic images. Each functional takes the same structure, which r²SCAN+rVV10 in our DFT code relaxed, mostly from a learned potential's proposal. Each element's binding energies are tied to one measured line, so the functionals' agreement on their size shows little, and it's their changes between members that test them. The runs have a frozen core, and on our test molecules r²SCAN's 2p shifts of Al, Si, P and S were on average 6 to 7% larger than all-electron PySCF's, by up to 0.6 eV, and some metals' were off by as large a share or more. A small shift whose initial- and final-state parts nearly cancel can be off by a larger one. A member with unlike atoms of an element gives the sort that its note names. Unless the quantity names an element, that atom can be of another element from one member to the next, as the one that binds comes first. Outside metals each face has its own zero, its vacuum level, so a change of binding energy between faces includes that of their potentials, and spectra wouldn't show it as it stands. Members can differ in their site and coverage, and their own records have the known errors."], "members": [{"member": "bare Cu(111)", "note": "1s of C in SiH3(NEt2), bonded to 2 H, N and C; counted from free SiH3(NEt2)'s C bonded to 2 H, N and C; its sort is unchecked against measurements", "r²SCAN": -0.85, "RPBE": -1.03, "PBEsol": -0.87}, {"member": "bare Mo(110)", "note": "1s of C in SiH3(NEt2), bonded to 2 H, N and C; counted from free SiH3(NEt2)'s C bonded to 2 H, N and C; its sort is unchecked against measurements", "r²SCAN": -1.22, "RPBE": -1.37, "PBEsol": -1.2}], "agreement": {"margin": 0.1, "all methods": {"on_each_member's_sign": {"agree": 2, "disagree": 0}, "on_each_pair's_order": {"agree": 1, "disagree": 0}}, "RPBE against r²SCAN": {"on_each_member's_sign": {"agree": 2, "disagree": 0}, "on_each_pair's_order": {"agree": 1, "disagree": 0}, "mean_difference": -0.165, "mean_absolute_difference_as_percent_of_the_mean_size": 15.9, "mean_absolute_difference_in_changes_between_members_as_percent_of_their_mean_size": 8.1}, "PBEsol against r²SCAN": {"on_each_member's_sign": {"agree": 2, "disagree": 0}, "on_each_pair's_order": {"agree": 1, "disagree": 0}, "mean_difference": 0.0, "mean_absolute_difference_as_percent_of_the_mean_size": 1.9, "mean_absolute_difference_in_changes_between_members_as_percent_of_their_mean_size": 10.8}}}, {"quantity": "shift from free SiH3(NEt2)'s C bonded to 3 H and C, in eV", "methods_and_checks": ["Plane-wave PAW DFT in VASP 6.6.1, as the difference of total energies with and without a core hole, corrected on a surface for the hole's periodic images. Each functional takes the same structure, which r²SCAN+rVV10 in our DFT code relaxed, mostly from a learned potential's proposal. Each element's binding energies are tied to one measured line, so the functionals' agreement on their size shows little, and it's their changes between members that test them. The runs have a frozen core, and on our test molecules r²SCAN's 2p shifts of Al, Si, P and S were on average 6 to 7% larger than all-electron PySCF's, by up to 0.6 eV, and some metals' were off by as large a share or more. A small shift whose initial- and final-state parts nearly cancel can be off by a larger one. A member with unlike atoms of an element gives the sort that its note names. Unless the quantity names an element, that atom can be of another element from one member to the next, as the one that binds comes first. Outside metals each face has its own zero, its vacuum level, so a change of binding energy between faces includes that of their potentials, and spectra wouldn't show it as it stands. Members can differ in their site and coverage, and their own records have the known errors."], "members": [{"member": "bare Cu(111)", "note": "1s of C in SiH3(NEt2), bonded to 3 H and C; counted from free SiH3(NEt2)'s C bonded to 3 H and C; its own record has a doubt; its sort is unchecked against measurements. With a hole in every cell the work function is under 2 eV, so the species probably draws too many electrons.", "r²SCAN": -0.78, "RPBE": -0.96, "PBEsol": -0.81}, {"member": "bare Mo(110)", "note": "1s of C in SiH3(NEt2), bonded to 3 H and C; counted from free SiH3(NEt2)'s C bonded to 3 H and C; its own record has a doubt; its sort is unchecked against measurements. With a hole in every cell the work function is under 2 eV, so the species probably draws too many electrons.", "r²SCAN": -0.55, "RPBE": -0.68, "PBEsol": -0.54}], "agreement": {"margin": 0.1, "all methods": {"on_each_member's_sign": {"agree": 2, "disagree": 0}, "on_each_pair's_order": {"agree": 1, "disagree": 0}}, "RPBE against r²SCAN": {"on_each_member's_sign": {"agree": 2, "disagree": 0}, "on_each_pair's_order": {"agree": 1, "disagree": 0}, "mean_difference": -0.155, "mean_absolute_difference_as_percent_of_the_mean_size": 23.3, "mean_absolute_difference_in_changes_between_members_as_percent_of_their_mean_size": 21.7}, "PBEsol against r²SCAN": {"on_each_member's_sign": {"agree": 2, "disagree": 0}, "on_each_pair's_order": {"agree": 1, "disagree": 0}, "mean_difference": -0.01, "mean_absolute_difference_as_percent_of_the_mean_size": 3.0, "mean_absolute_difference_in_changes_between_members_as_percent_of_their_mean_size": 17.4}}}, {"quantity": "shift from the substrate's own line, of a surface atom that the species has changed, in eV", "methods_and_checks": ["Plane-wave PAW DFT in VASP 6.6.1, as the difference of total energies with and without a core hole, corrected on a surface for the hole's periodic images. Each functional takes the same structure, which r²SCAN+rVV10 in our DFT code relaxed, mostly from a learned potential's proposal. Each element's binding energies are tied to one measured line, so the functionals' agreement on their size shows little, and it's their changes between members that test them. The runs have a frozen core, and on our test molecules r²SCAN's 2p shifts of Al, Si, P and S were on average 6 to 7% larger than all-electron PySCF's, by up to 0.6 eV, and some metals' were off by as large a share or more. A small shift whose initial- and final-state parts nearly cancel can be off by a larger one. A member with unlike atoms of an element gives the sort that its note names. Unless the quantity names an element, that atom can be of another element from one member to the next, as the one that binds comes first. Outside metals each face has its own zero, its vacuum level, so a change of binding energy between faces includes that of their potentials, and spectra wouldn't show it as it stands. Members can differ in their site and coverage, and their own records have the known errors."], "members": [{"member": "bare Cu(111)", "note": "2p3/2 of surface Cu bonded to 9 Cu, and to N of the species; its sort is unchecked against measurements", "r²SCAN": -0.2, "RPBE": -0.2, "PBEsol": -0.2}, {"member": "bare Mo(110)", "note": "3d5/2 of surface Mo bonded to 10 Mo, and to N of the species; its sort is unchecked against measurements", "r²SCAN": -0.06, "RPBE": -0.08, "PBEsol": -0.07}], "agreement": {"margin": 0.1, "all methods": {"on_each_member's_sign": {"agree": 1, "disagree": 0, "too_close_to_tell": 1}, "on_each_pair's_order": {"agree": 1, "disagree": 0}}, "RPBE against r²SCAN": {"on_each_member's_sign": {"agree": 1, "disagree": 0, "too_close_to_tell": 1}, "on_each_pair's_order": {"agree": 1, "disagree": 0}, "mean_difference": -0.01, "mean_absolute_difference_as_percent_of_the_mean_size": 7.7, "mean_absolute_difference_in_changes_between_members_as_percent_of_their_mean_size": 14.3}, "PBEsol against r²SCAN": {"on_each_member's_sign": {"agree": 1, "disagree": 0, "too_close_to_tell": 1}, "on_each_pair's_order": {"agree": 1, "disagree": 0}, "mean_difference": -0.005, "mean_absolute_difference_as_percent_of_the_mean_size": 3.8, "mean_absolute_difference_in_changes_between_members_as_percent_of_their_mean_size": 7.1}}}]}